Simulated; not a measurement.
{"formula": "PtCr2O8", "space_group": "C2/m", "property": "refractive index and optical absorption", "method": {"name": "r²SCAN+rVV10 by independent particles, moved to HSE06's gap, without excitons, local fields, phonons or spin–orbit coupling", "program": "dft", "known_error": "In our tests on 54 crystals with direct gaps over 1.2 eV, it missed the refractive index measured below the gap by 3% on average, while Abbe numbers were about a quarter too high, and absorption near the edge was often only half the measured."}, "notes": ["Local fields would lower the index and the absorption most for light polarised perpendicular to its layers. In our tests on four layered semiconductors, that index less the one within the layers was 0.2 to 0.6 too high, so a large birefringence may be half the real one, and a small one many times too small or of the wrong sign. If p, d or f levels of Pt form a band edge, spin–orbit coupling mixes them, which can brighten a weak or forbidden transition, though not one that parity forbids, and can shrink the spread between polarisations.", "The onsets share the error of HSE06's gap. In our tests on eight compounds of Cr, Fe, Co or Ni without moments, HSE06's gap was always wider than the measured one, by 0.5 to 2.3 eV, about as much as it lay above plain r²SCAN's.", "Coordinates of k are in the reciprocal axes of the conventional cell."], "caution": "The crystal's structure or ground state is in some doubt; see the notes after the results.", "values": {"refractive_index_at_long_wavelengths": 2.53, "electronic_permittivity": 6.4, "refractive_index_at_589_nm": 2.77, "refractive_index_at_589_nm_by_polarisation": {"along c": 2.64, "along a": 2.78, "along b": 2.89}, "birefringence_at_long_wavelengths": 0.157, "birefringence_at_589_nm": 0.257, "abbe_number": null, "onset_of_direct_absorption_at_1_per_μm_eV": 2.5, "onset_above_band_gap_eV": 0.39, "onset_of_direct_absorption_at_10_per_μm_eV": 3.23, "direct_absorption_at_589_nm_per_μm": 0, "efficiency_of_an_ideal_solar_cell_0.5_μm_thick_by_direct_absorption_percent": 10.3}, "structure": {"cell": {"a": 8.384, "b": 5.516, "c": 5.968, "beta": 88.48}, "sites": [["Pt", "2a", 0, 0, 0], ["Cr", "4i", 0.3583, 0, 0.2491], ["O", "4i", 0.2307, 0, 0.04], ["O", "4i", 0.2732, 0, 0.4844], ["O", "8j", 0.0238, 0.251, 0.7658]], "relaxed_in": "r²SCAN+rVV10", "starting_structure": "a calculated one, made by putting other elements into a structure from the Materials Project or the Crystallography Open Database and relaxing it with the learned potential PET-OMat"}, "ground_state": {"method": "r²SCAN+rVV10", "program": "dft", "energy_above_hull_meV_per_atom": 27, "magnetic_order": "none"}, "notes_on_the_results": {"notes": ["Every transition is moved up by 1.10 eV, which makes the least direct gap 2.48 eV, as in HSE06. The band gap in HSE06 is 2.11 eV, and without phonons nothing is absorbed between the two.", "The transition across r²SCAN+rVV10's least direct gap, at a point near k = (0, 0.49, 0.5), is forbidden or nearly so: its Kane energy 2|p|²/m is under 0.01 eV. No transition at that point up to 3.0 eV higher has a mean Kane energy of 1 eV.", "Some polarisation reaches 1 per μm at 2.48 eV, and at 2.66 eV all of them do, a spread of 0.18 eV. The first polarisation lies at 18° from a and the last at 20° from c, 89° apart.", "Up to 9 eV, the mean ε₂, smoothed, has peaks of 7.3 at 3.6 eV, 9.7 at 5.5 eV, 6.5 at 6.9 eV and 5.5 at 8.2 eV.", "The mean index rises by 0.3602 from 656 to 486 nm, for an Abbe number of 4.9, which doesn't count, since the crystal absorbs at or near those wavelengths.", "Sunlight (AM1.5G) offers 12.2 mA/cm² above the band gap of 2.11 eV, of which a film 500 nm thick on a mirror, with no reflection at its front, absorbs 6.2 by direct transitions. With only the radiative loss of a perfect absorber with that gap, a film's efficiency would be 10.3%. With so indirect a gap a real film also absorbs with a phonon's help, as silicon does, and could be far more efficient.", "The remaining notes are on the crystal's structure and ground state.", "In our tests on compounds of Rh, Ir, Pd, Pt or Au with oxygen or a halogen, so narrow a gap in r²SCAN+rVV10 was typically 45 to 65% narrower than HSE06's, which may itself be too wide."]}, "run_times": {"this_property": ["HSE06 single point with band energies (11 atoms, 147 k-points, bands at 10 k-points): 33 s on 16 vCPUs (AMD EPYC).", "r²SCAN+rVV10 single point with independent-particle optics, 2 runs (11 atoms, 128 k-points): 24 s (1 k-point for the optics, 30 empty bands) and 5.0 min (47 empty bands) on 4 vCPUs (AMD EPYC).", "Together these used 30 vCPU-minutes."]}}